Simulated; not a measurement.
{"formula": "NH4VO2(SO4)·3H2O", "space_group": "P2_1", "property": "effective masses", "method": {"name": "r²SCAN+rVV10 without spin–orbit coupling or phonons, as the bare bands' conductivity masses, averaged over each edge's carriers at 300 K", "program": "The DFT code and BoltzTraP2 26.3.1"}, "notes": ["A carrier's mass is the harmonic mean over directions.", "The distance to the next band is the least at one k-point, among the states within 0.1 eV of the edge.", "A density-of-states mass gives the effective density of states at 300 K, and can lie under the conductivity mass where a band isn't parabolic.", "Values are capped at 50 mₑ. A heavier mass is only rough, and the interpolation's noise can make it far too light.", "Coordinates of k are in the reciprocal axes of the conventional cell.", "The remaining notes are on the crystal's structure and ground state.", "In our tests on thirteen oxides of pentavalent V, the gap in r²SCAN was from 13% narrower than the measured one to 30% wider, and more often wider."], "caution": "Some of these results are doubtful; see the notes after them.", "structure": {"cell": {"a": 6.178, "b": 9.669, "c": 6.612, "beta": 108.3}, "sites": [["N", "2a", 0.1908, 0.0016, 0.1738], ["H", "2a", 0.0385, 0.1192, 0.6603], ["H", "2a", 0.0696, 0.0027, 0.2502], ["H", "2a", 0.1151, 0.0212, 0.0144], ["H", "2a", 0.1827, 0.6218, 0.2595], ["H", "2a", 0.275, 0.5682, 0.6922], ["H", "2a", 0.267, 0.9056, 0.1914], ["H", "2a", 0.3123, 0.435, 0.8247], ["H", "2a", 0.3086, 0.0774, 0.2343], ["H", "2a", 0.382, 0.6977, 0.0668], ["H", "2a", 0.4698, 0.2083, 0.6978], ["V", "2a", 0.1179, 0.35, 0.3844], ["S", "2a", 0.4213, 0.8591, 0.7274], ["O", "2a", 0.0389, 0.2911, 0.146], ["O", "2a", 0.0564, 0.5627, 0.2754], ["O", "2a", 0.1862, 0.2114, 0.5369], ["O", "2a", 0.1831, 0.8819, 0.5794], ["O", "2a", 0.2119, 0.4754, 0.6931], ["O", "2a", 0.3737, 0.7213, 0.2069], ["O", "2a", 0.4342, 0.4029, 0.407], ["O", "2a", 0.4539, 0.7116, 0.7806], ["O", "2a", 0.4668, 0.9459, 0.9149]], "relaxed_in": "r²SCAN+rVV10", "starting_structure": "a calculated one from the Materials Project"}, "values": {"electron_mass_mₑ": 5.5, "electron_masses_by_direction_mₑ": {"at 2° from a": 2.1, "along b": 19, "at 2° from the normal to the ab plane": "over 50"}, "electron_density_of_states_mass_mₑ": 8.9, "effective_density_of_conduction_states_at_300_K_per_cm3": 6.6e+20, "conduction_bottom_at": "zone-boundary point k = (0.5, 0, 0)", "distance_to_the_next_conduction_band_eV": 0.0, "hole_mass_mₑ": 47, "hole_masses_by_direction_mₑ": {"along b": 28, "at 8° from the normal to the bc plane": "over 50", "at 8° from c": "over 50"}, "hole_density_of_states_mass_mₑ": 24, "effective_density_of_valence_states_at_300_K_per_cm3": 3e+21, "valence_top_at": "zone-boundary point k = (0, 0, 0.5)", "distance_to_the_next_valence_band_eV": 0.0}, "ground_state": {"method": "r²SCAN+rVV10", "program": "dft", "energy_above_hull_meV_per_atom": 8, "magnetic_order": "none"}, "notes_on_the_results": {"notes": ["Electrons, whose edge lies at the zone-boundary point k = (0.5, 0, 0): 2.09 mₑ at 2° from a, 18.6 along b and 52 at 2° from the normal to the ab plane, with a harmonic mean of 5.45. Their density-of-states mass, with all bands and valleys, is 8.86 mₑ. At the edge's own wavevector, the next band lies 0.06 eV higher. Among the states within 0.1 eV of the edge, that vertical distance falls to zero.", "Holes, whose edge lies at the zone-boundary point k = (0, 0, 0.5): 27.7 mₑ along b, 54 at 8° from the normal to the bc plane and 110 at 8° from c, with a harmonic mean of 47.3. Their density-of-states mass, with all bands and valleys, is 24.4 mₑ. At the edge's own wavevector, the next band lies 0.05 eV lower. Among the states within 0.1 eV of the edge, that vertical distance falls to zero."], "on_the_method": {"known_error": "We have no test on bands as narrow as its electrons' and holes', whose masses depend strongly on the functional, and whose real carriers often hop as small polarons."}}, "run_times": {"this_property": ["r²SCAN+rVV10 single point with band energies, 6 runs (44 atoms, 24 k-points): from 6 s (bands at 1 k-point) to 62 s (bands at 320 k-points) on 16 vCPUs (AMD EPYC), summing to 3.5 min.", "BoltzTraP2, band interpolation and Boltzmann transport (44 atoms, 8 bands, 324 irreducible k-points): 4 s on 4 vCPUs (AMD EPYC).", "Together these used 57 vCPU-minutes."]}}